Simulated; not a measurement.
{"step": "CHC* → CH* + C*", "face": "PtSi(011)", "about": "Part of a network of reactions for the thermal atomic layer deposition of PtSi on itself. The slab was cut from the crystal at rev-vdW-DF2's lattice (a = 5.657, b = 3.626, c = 5.967 Å), and is 8.2 Å thick, with its lowest 50% of atoms held and Si outermost. In rev-vdW-DF2 it had the lowest surface energy of 37 endings of 9 low-index faces that aren't polar, each in its smallest cell, at chemical potentials midway between those of the film's equilibria with its two neighbouring solids. In rev-vdW-DF2's tests of this slab with Cl, CO and an adatom, a finer k-mesh than the energies' moved an energy of adsorption by up to 0.02 eV (1.4%), and more held layers by 0.11 eV (9.7%), where the percentages are of those energies' mean size.", "method": "Plane-wave PAW DFT in our DFT code. rev-vdW-DF2 made the structures and vibrations, from starts that learned potentials proposed, and r²SCAN+rVV10, optB88-vdW and RPBE are single points on those structures. optB88-vdW is close kin to rev-vdW-DF2, so their agreement shows little, and RPBE has no dispersion, so it binds large fragments too weakly. A star marks what is adsorbed. Each fragment is alone in its cell on a clean face, where a film that grows is crowded and rough. Energies are electronic, with no zero-point energy unless they say so. The slab is Pt48Si48, with its lowest 48 atoms held, in a cell of 1.58 nm² by 25 Å, with a dipole correction. Its k-mesh is 2×2 shifted for structures and 2×2 shifted for energies, which are extrapolated from a Gaussian smearing of 0.2 eV. Each energy had a search for lower electronic states. rev-vdW-DF2's also tested for a magnet, and the other methods have spin only where it found one. Wavenumbers are with the slab held still, so by the reduced mass the stretch of a bond to one of its atoms is too low, by up to about half where that atom is much the lighter. Reactants and products are each at their lowest found, and apart, from runs that aren't among those timed here. Atoms count as bonded within 1.22 times the sum of their covalent radii plus 0.1 Å, and hollows of different stacking aren't told apart.", "search": "The learned potential PET-MAD began 18 scans and 40 guesses with the bonds half made, and refined the lowest, which it also tried at 24 other places. Another learned potential climbed from 32 copies of the lowest tops. DFT tried 1 of the lowest paths, and a lower one may exist. Moves between sites and conformers are taken to be faster than the step. One calculator jumped between all these structures, which is the likely cause of any warning on its trajectory's energy.", "known_errors": ["Against 15 barriers of small molecules on Ru, Rh, Ir and NiAl, derived from measurements (three are those of functionals that match molecular beams, one of them RPBE), the mean absolute error was 0.41 eV (46% of the mean size) in rev-vdW-DF2, 0.50 (55%) in r²SCAN+rVV10, 0.35 (39%) in optB88-vdW and 0.16 (18%) in RPBE. On average rev-vdW-DF2 put the 7 from the gas 0.56 eV (77%) too low, the 5 splittings on the surface 0.29 eV (31%) too low and the 3 recombinations 0.28 eV (22%) too high. In rev-vdW-DF2, 29 differences between them of over 0.2 eV (0.87 on average) were 58% off, and 86% had the right sign. So rev-vdW-DF2 missed our pass mark (0.2 eV and 25%, with differences under 50% off and 85% right in sign). RPBE met it. Trends between faces are barely tested. No measured case had a halogen, a precursor or a large ligand, or was on Mo or a silicide.", "A random 162 steps were searched again on PET-MAD alone, about three times as hard and from another seed. In rev-vdW-DF2 its top was over 0.1 eV lower (about 14% of a typical barrier) in 24, and that much higher in 11. Only 10 of the lower ones were converged saddles that lead to the products, and those were at most 0.5 eV lower.", "As a test of the program alone, VASP made r²SCAN+rVV10 single points on the same structures for 1099 steps of smaller fragments without spin. Its barriers differed from our DFT code's by a mean 0.004 eV (0.6% of their mean size), and by at most 0.03."], "outcome": "On the lowest proposed path DFT couldn't converge this step's saddle, so the barrier is only an estimate, which may be too high or too low. The top is no stationary point: DFT relaxed it with its reacting coordinates held where PET-MAD's path was highest, and with springs on any other bond within the adsorbate that was about to part. ", "reaction_energy_eV": {"rev-vdW-DF2": 1.91, "r²SCAN+rVV10": 1.85, "optB88-vdW": 2.0, "RPBE": 2.15, "range": "0.30 eV, 15% of their mean size (0.15 eV without RPBE)", "signs": "agree"}, "in_rev-vdW-DF2": {"apart": {"CHC*": "C to 1 Si", "CH*": "C to 1 Pt and 2 Si", "C*": "C to 2 Pt and 2 Si"}, "at_the_top": {"bonds_to_the_slab_Å": {"C1–Si(s)": [1.79, 1.79], "C1–Pt(s)": [2.12], "C2–Si(s)": [1.85, 1.93]}, "own_bonds_Å": {"C2–H3": 1.1}, "bader_charge_e": -2.82, "bader_charges_e": {"C1": -1.59, "C2": -1.31, "H3": 0.08}, "work_function_eV": {"clean": 5.07, "with_it": 4.85}, "d_band_centre_of_the_bonded_atoms_when_clean_eV": -3.52, "largest_move_of_a_slab_atom_Å": 1.47, "wavenumbers_cm-1": "102i 274 381 494 593 665 883 905 3050", "structure_Å": "C1 0.00 0.00 0.49; C2 -2.00 -0.75 1.33; H3 -1.81 -1.14 2.34; Si(s) 1.54 -0.13 -0.42; Pt(s) -0.56 -1.49 -0.91; Si(s) -1.51 0.96 0.59; Si(s) -2.88 -1.53 -0.09"}}, "notes_on_the_results": {"doubts": ["CH* moves an atom of the slab by 0.8 Å, so it doesn't simply lie on the face as that was cut.", "The top moves an atom of the slab by 1.47 Å, so it doesn't simply lie on the face as that was cut."]}, "run_times": ["a search for a fragment's poses with the learned potential PET-MAD (99 atoms): 182 s on 16 vCPUs (AMD EPYC).", "a search for a step's saddles with the learned potential PET-MAD (99 atoms): 1,087 s on 16 vCPUs (AMD EPYC).", "rev-vdW-DF2 search for a saddle and its ends in our DFT code, with the learned potential PET-MAD choosing the steps (99 atoms): 3,274 s on 16 vCPUs (Intel Xeon).", "rev-vdW-DF2 relaxation of a slab in our DFT code (96 atoms): 43 s on 16 vCPUs (AMD EPYC).", "rev-vdW-DF2 single point on a slab in our DFT code, with a search for lower electronic states, 3 runs (96 to 99 atoms): 25 to 572 s each on 16 vCPUs (AMD EPYC, Intel Xeon).", "r²SCAN+rVV10 single point on a slab in our DFT code, with a search for lower electronic states, 2 runs (96 to 99 atoms): 137 to 158 s each on 16 vCPUs (AMD EPYC).", "optB88-vdW single point on a slab in our DFT code, with a search for lower electronic states, 2 runs (96 to 99 atoms): 42 to 49 s each on 16 vCPUs (AMD EPYC).", "RPBE single point on a slab in our DFT code, with a search for lower electronic states, 2 runs (96 to 99 atoms): 25 to 75 s each on 16 vCPUs (AMD EPYC, Intel Xeon).", "searches for saddles and their ends with a learned potential, and not DFT (99 atoms): 25 s on one shared H100.", "rev-vdW-DF2 force constants of an adsorbate by finite differences in our DFT code (99 atoms): 1,088 s on 16 vCPUs (Intel Xeon)."]}